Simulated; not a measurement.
{"formula": "La2CdCl8", "space_group": "C2/m", "property": "relaxed structure and formation energy", "method": {"name": "r²SCAN+rVV10", "program": "dft", "known_error": "On layered crystals in our tests, it missed measured formation enthalpies by 0.08 eV per atom and volumes by 1.9% on average. Its competing phases and elements may have used any of our builds. Put on one zero, their energies agreed within 0.13 meV per atom in nine of ten, but about one magnetic run in fifty ended in another state."}, "notes": ["The hull is built from a list of measured and predicted phases of these elements, in the same method. Most of those were relaxed by a learned potential and then loosely by DFT, which in a few left the potential's cell as it was.", "A label such as Cl1 counts that element's sites, in the structure's order.", "The formation energy is relative to double hcp La, hcp Cd and Cl₂ molecules.", "Our list of phases has no other structure of this formula, so none was compared.", "The gap of a halide in r²SCAN+rVV10 is typically 25 to 35% too narrow, by our tests."], "values": {"formation_energy_eV_per_atom": -2.423, "energy_above_hull_meV_per_atom": 55, "cohesive_energy_eV_per_atom": 4.27, "band_gap_eV": 4.24, "gap_is_direct": false, "least_direct_gap_eV": 4.27, "density_g_per_cm3": 3.82, "volume_Å3_per_atom": 26.63, "magnetic_order": "none", "dimensions_of_bonding": 2, "is_polar": false, "nearest_neighbours_Å": {"Cd–Cl": 2.65, "La–Cl": 2.77}, "neighbours": {"La": "8 Cl at 2.77 to 3.02 Å", "Cd": "6 Cl at 2.65 Å [CdCl₆ octahedron, angles 80 to 100°]", "Cl1": "2 La at 2.77 Å (95° apart)", "Cl2": "1 Cd at 2.65 Å and 2 La at 2.96 Å", "Cl3": "3 La (2 at 2.93 and 1 at 3.02 Å)", "Cl4": "2 Cd at 2.65 Å (100° apart) and 1 La at 2.97 Å"}, "lowest_mixture_of_other_formulas": [{"formula": "LaCl3", "space_group": "P6_3/m", "share_of_atoms": 0.727, "formation_energy_eV_per_atom": -2.871, "structure_is_from": "the Materials Project"}, {"formula": "CdCl2", "space_group": "R-3m", "share_of_atoms": 0.273, "formation_energy_eV_per_atom": -1.429, "structure_is_from": "the Materials Project"}], "energy_above_that_mixture_meV_per_atom": 55}, "structure": {"cell": {"a": 19.907, "b": 4.072, "c": 7.232, "beta": 92.22}, "sites": [["La", "4i", 0.3419, 0, 0.6782], ["Cd", "2a", 0, 0, 0], ["Cl", "4i", 0.1044, 0, 0.5297], ["Cl", "4i", 0.133, 0, 0.0296], ["Cl", "4i", 0.264, 0, 0.3118], ["Cl", "4i", 0.4889, 0, 0.766]], "relaxed_in": "r²SCAN+rVV10", "before_relaxation": {"source": "a calculated one from the Alexandria database", "space_group": "C2/m", "cell": {"a": 20.852, "b": 4.086, "c": 8.109, "beta": 98.39}, "sites": [["La", "4i", 0.3433, 0, 0.6712], ["Cd", "2a", 0, 0, 0], ["Cl", "4i", 0.1079, 0, 0.507], ["Cl", "4i", 0.1299, 0, 0.0607], ["Cl", "4i", 0.2588, 0, 0.3342], ["Cl", "4i", 0.4876, 0, 0.7828]]}}, "notes_on_the_results": {"notes": ["DFT reaches this structure both by itself and after a learned potential has taken the relaxation's first steps. No distortion of lower symmetry was looked for, except any that an order of spins or orbitals brings, so the crystal may be unstable against one.", "Through its 8 Cl, La shares faces with 2 La, and edges with 2 La and 2 Cd. Through its 6 Cl, Cd shares edges with 4 La and 2 Cd.", "The strongest bonds, judged by their lengths, form layers, and the shortest contact between those is Cl–Cl at 3.56 Å.", "No moments survive from a start with parallel spins.", "The band gap is indirect, from a point near k = (0, 0.2, 0) to the zone-boundary point k = (1, 0, 0). The least direct gap lies at a point near k = (0.56, 0.18, −0.08). Here k is in the reciprocal axes of the conventional cell."]}, "run_times": {"relaxation_and_ground_state": ["The learned potential PET-MAD, first guess at the structure, which DFT may not use (11 atoms): 10 s on 4 vCPUs (Intel Xeon).", "r²SCAN+rVV10 single point, 2 runs (11 atoms, 36 k-points, spin-polarised): 15 to 22 s each on 4 vCPUs (Intel Xeon).", "r²SCAN+rVV10 relaxation, 4 runs (11 atoms): from 6 s (36 k-points, 2 steps) to 12 s (25 k-points, 7 steps) on 16 vCPUs, summing to 34 s.", "r²SCAN+rVV10 relaxation (11 atoms, 25 k-points, 2 steps): 10 s on 4 vCPUs (Intel Xeon).", "r²SCAN+rVV10 single point with band energies (11 atoms, 36 k-points, bands at 87 k-points): 10 s on 16 vCPUs (Intel Xeon).", "r²SCAN+rVV10 single point with band energies, 2 runs (11 atoms, 36 k-points): 13 s (bands at 15 k-points) and 18 s (bands at 28 k-points) on 4 vCPUs (Intel Xeon).", "Together these used 18 vCPU-minutes."]}}